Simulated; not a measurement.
{"formula": "Sr2RhIrIn4", "space_group": "Amm2", "property": "Mössbauer parameters", "of": {"nucleus": "193Ir"}, "method": {"name": "r²SCAN", "program": "dft", "known_error": "These runs use's own PAW data, which differ from the ground state's."}, "notes": ["Spin–orbit coupling is left out, which can move the gradients at and beside Ir and In. In our tests it moved some heavy elements' by next to nothing, and Bi's in Bi₂Se₃ by over half."], "values": {"sites": {"Ir": {"isomer_shift_mm_per_s": 0.21, "quadrupole_splitting_mm_per_s": 2.43, "Vzz_1e21_V_per_m2": 15.6, "asymmetry": 0.23, "Vzz_axis": "along c (towards a neighbouring Sr)"}}}, "structure": {"cell": {"a": 7.967, "b": 4.414, "c": 11.004}, "sites": [["Sr", "2a", 0, 0, 0], ["Sr", "2b", 0.5, 0, 0.118], ["Rh", "2a", 0, 0, 0.2748], ["Ir", "2b", 0.5, 0, 0.8406], ["In", "4c", 0.1953, 0, 0.7155], ["In", "4c", 0.3035, 0, 0.4002]], "relaxed_in": "r²SCAN", "starting_structure": "a calculated one from the Open Quantum Materials Database"}, "ground_state": {"method": "r²SCAN", "program": "dft", "energy_above_hull_meV_per_atom": 1, "magnetic_order": "none"}, "notes_on_the_results": {"notes": ["The parameters are for atoms at rest. Velocities are for the γ ray of 73 keV. The splitting has the sign of eQVzz, for the ground level's tabulated quadrupole moment Q of +751 mb (Stone, IAEA, INDC(NDS)-0833, 2021).", "By Löwdin's projections in the DFT code, Ir's d orbitals hold 8.27 electrons, and dxy + dx²−y² − (dxz + dyz)/2 − dz² is −0.13, with z along the axis of Vzz. These counts move charge from anions to cations, so they compare only between sites with like neighbours, and to about 0.03 electron. A positive imbalance makes Vzz more positive, but uneven p orbitals, which aren't counted, often outweigh it.", "The isomer shift is against Ir metal, from the density at the nucleus by a straight line that is fitted to the measured shifts of 7 sites. So few sites make the known error itself unsure, and five of them are complex ions, which we calculated in salts of our own choice."]}, "run_times": {"this_property": ["r²SCAN single point with electric field gradients (8 atoms, 2,160 k-points): 1.7 min on 4 vCPUs (Intel Xeon).", "r²SCAN single point with electric field gradients on a coarser k-mesh as a check (8 atoms, 960 k-points): 52 s on 4 vCPUs (Intel Xeon).", "r²SCAN single point (8 atoms, 540 k-points): 55 s on 4 vCPUs (AMD EPYC).", "Together these used 14 vCPU-minutes."]}}